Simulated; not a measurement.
{"material": "amorphous SiO₂/largely crystalline HfO₂ with an oxide layer of 75% P and 25% Al", "family": "dipole layers between amorphous silica and largely crystalline hafnia", "design": {"dopant": "P", "codopant": "Al", "share": 25}, "added_cations_1e14_per_cm2": {"Al": 1.81, "P": 5.44}, "method": "Learned potentials made this structure. NEP89 quenched the two films, and PET-MAD relaxed them, and then, with every mass set to 25 u, melted the middle of the stack at 5000 K, held it at 3200 K for 4.5 ps, cooled it to 1400 K in 9 ps and then to 100 K, and relaxed it. r²SCAN at 500 eV (PAW, Γ point, dipole correction) then relaxed it for up to 12 steps, towards 0.12 eV/Å. Atoms tagged 0 stayed where the potentials put them, and those tagged 2 moved as one body. The undoped stacks' and crystalline oxides' values were calculated beforehand in the DFT code, with the same PAW files. A threshold shift is the vacuum step of a blank, which is the same stack with a layer of HfO₂, less this stack's. In trials with P alone, no chain of bonds joined the silica to the hafnia in 3 of 16 cells. The shift of such a cell is that of two separate faces with the oxide between them, and not of a bonded gate stack.", "check_against_measurements": "This method missed its check: for six elements, differences between mean shifts were 0.32 V off, where 0.25 was allowed and predicting no change gives 0.44. That supports a large change's direction, and not its size. The other quantities are unchecked. Measured with Al alone, in other stacks: +40 mV for each 10¹⁴/cm² (Suarez-Segovia et al., IEEE Electron Device Letters), and +0.12 V for 0.56 nm of its oxide (Zheng et al., IEEE Transactions on Electron Devices, 2022). No measured shift was compared for P.", "limits": "There is no silicon channel, gate metal or fixed charge, and the layer was put at the interface by hand. The potentials have no explicit long-range electrostatics. PET-MAD's energies favour large dipoles more than r²SCAN's do, so it probably exaggerates differences between layers. The slab's free faces can set its gap. The melt's height is fixed by an assumed volume for each oxide, which the added thickness mostly repeats.", "note": "This is one small glass. Its step scatters from glass to glass by 0.6 to 1.2 V, depending on the layer, so only the mean of many is a prediction. A state's shares are as the DFT code divides it among the atoms, and another division would give other shares.", "zero_of_the_shifts": "The blank only adds HfO₂ to HfO₂, which should shift nothing, yet its vacuum step lies 0.26 ± 0.05 V from that of the stack with no layer, for an unknown cause. So the zero of these shifts is unsure by about that much, and those from the blank were mostly more negative than the measured ones.", "threshold_shift_of_all_cells_V": {"mean": -0.291, "standard_error": 0.093, "cells": 126, "mean_from_the_stack_with_no_layer": -0.027}, "r2SCAN": {"vacuum_step_hafnia_less_silica_eV": -1.373, "slab_gap_eV": 4.266, "highest_filled_state_shares": {"O": 0.95, "Si": 0.0, "Hf": 0.01, "P": 0.03, "Al": 0.0}, "lowest_empty_state_shares": {"O": 0.39, "Si": 0.0, "Hf": 0.6, "P": 0.0, "Al": 0.0}, "threshold_shift_V": 0.357, "largest_force_left_eV_per_angstrom": 0.058, "dopants": {"Al": {"effective_coordination_number": 3.97, "oxygen_bond_angstrom": 1.768, "share_of_its_oxygens_on_Si": 0.0, "share_of_its_oxygens_on_Hf": 0.25}, "P": {"effective_coordination_number": 3.87, "oxygen_bond_angstrom": 1.536, "share_of_its_oxygens_on_Si": 0.09, "share_of_its_oxygens_on_Hf": 0.57}}, "Si_O_Si_bridges": 47, "oxygens_on_one_Si": 2, "O_O_bonds": 0}, "structure_from_the_learned_potentials": {"cell_angstrom": [10.5, 10.5, 30.0], "elements": "O Si O O O Si Si Si Si O O Si O O O O Si O O O O O O Si O Si O O O O O Si O O O O Si O O Si O O Si O Si Si O O O Si Si Si Si O Si Si O Si O O O Si Si O O O O O O O O O O Hf O O O Hf Hf Hf O O O Hf O O O O Hf Hf Hf Hf O Hf Hf O O O O O Hf Hf O O O Hf Hf Hf O O O O O O O Hf O O O O O O O Hf O O Hf Hf Hf O O Hf O O O O Hf O O O O O O Hf P O P P O P O O O O O O P O O O O P O O O Al O Al O O", "tags": "10011101111111000001100011010111011110101011100001010001110100000111000122221112212121111111212211222121222122221112111221121212211122112211221211111111111111111111111111", "positions_angstrom": [[4.011, 8.519, 11.478], [4.524, 10.298, 5.87], [1.972, 4.996, 6.416], [3.455, 0.045, 9.919], [4.44, 4.088, 10.758], [4.745, 1.787, 13.33], [3.104, 3.962, 6.986], [1.704, 6.237, 13.221], [5.167, 7.798, 10.55], [9.086, 0.191, 9.836], [0.418, 5.37, 12.758], [0.869, 8.935, 11.821], [4.288, 0.604, 12.358], [7.327, 2.629, 10.447], [4.598, 0.019, 7.508], [3.506, 0.895, 5.206], [0.924, 6.164, 6.881], [7.426, 4.479, 6.263], [9.435, 8.549, 8.58], [3.04, 5.604, 12.557], [8.321, 5.985, 12.687], [1.912, 10.171, 6.811], [0.801, 6.593, 8.45], [9.848, 1.529, 6.214], [1.329, 7.741, 12.8], [9.64, 5.565, 11.789], [3.828, 8.836, 5.646], [8.944, 1.486, 12.174], [4.62, 3.964, 6.319], [3.992, 3.211, 13.161], [4.751, 6.421, 9.754], [10.458, 7.576, 9.426], [3.237, 8.404, 8.164], [6.307, 2.101, 12.942], [5.655, 5.301, 12.78], [3.584, 3.054, 16.404], [3.442, 10.066, 11.48], [7.57, 10.186, 7.463], [9.368, 4.154, 11.05], [2.565, 8.672, 6.69], [9.827, 9.403, 12.082], [9.697, 3.078, 6.62], [7.346, 1.681, 11.787], [6.422, 7.497, 11.526], [6.87, 6.002, 11.958], [2.15, 1.126, 6.089], [9.974, 0.565, 7.527], [9.91, 5.659, 6.497], [6.497, 2.114, 6.85], [4.704, 4.838, 9.337], [7.138, 0.727, 6.279], [8.867, 0.016, 11.426], [8.919, 4.444, 6.969], [8.658, 4.427, 8.587], [4.135, 9.626, 8.792], [8.077, 4.036, 10.055], [5.461, 8.906, 9.411], [4.269, 4.563, 12.314], [6.092, 4.233, 8.465], [1.934, 10.118, 12.027], [2.488, 2.455, 6.985], [8.942, 10.105, 8.345], [6.124, 3.7, 6.922], [1.508, 7.546, 6.207], [8.492, 1.073, 5.434], [9.762, 6.692, 10.607], [7.2, 0.04, 11.51], [0.991, 8.511, 10.253], [3.309, 4.565, 8.451], [6.03, 0.002, 5.334], [0.724, 1.404, 5.357], [7.07, 5.206, 10.562], [3.542, 2.72, 22.976], [5.292, 3.837, 23.257], [0.045, 5.247, 22.775], [5.285, 5.208, 24.726], [1.524, 5.014, 16.936], [6.917, 0.436, 20.723], [6.925, 5.559, 20.747], [7.044, 1.254, 24.366], [7.042, 10.497, 22.784], [8.825, 1.328, 20.95], [1.79, 10.457, 24.738], [4.938, 2.758, 19.226], [7.039, 7.971, 22.967], [7.696, 5.503, 16.72], [1.666, 9.323, 20.941], [10.246, 6.481, 15.857], [2.07, 8.249, 19.002], [3.15, 0.496, 20.622], [0.071, 5.277, 20.56], [1.97, 3.268, 17.903], [3.53, 5.248, 22.775], [8.909, 2.752, 19.514], [8.795, 3.835, 23.26], [8.788, 5.21, 24.727], [0.225, 3.76, 19.101], [6.971, 2.054, 19.427], [8.797, 10.458, 24.736], [5.292, 10.458, 24.74], [5.289, 9.088, 23.267], [3.377, 5.52, 20.56], [3.539, 10.496, 22.783], [5.757, 8.804, 17.478], [0.044, 2.72, 22.978], [3.535, 6.499, 24.36], [1.792, 3.838, 23.263], [0.005, 0.148, 20.778], [0.043, 10.498, 22.779], [0.038, 7.972, 22.97], [5.296, 2.4, 24.786], [1.784, 7.651, 24.79], [8.878, 3.973, 21.135], [3.658, 9.479, 19.355], [3.643, 6.987, 19.005], [3.543, 1.251, 24.366], [3.072, 1.87, 19.054], [5.177, 6.604, 20.948], [5.805, 4.177, 17.82], [1.794, 2.4, 24.794], [5.29, 7.648, 24.788], [7.844, 4.604, 19.072], [8.827, 6.528, 21.025], [7.037, 6.501, 24.356], [9.11, 1.792, 15.226], [7.034, 5.246, 22.771], [5.213, 8.126, 19.492], [8.79, 9.088, 23.263], [0.044, 1.249, 24.367], [1.531, 6.683, 20.261], [3.424, 4.287, 19.006], [8.723, 7.943, 19.634], [7.046, 2.721, 22.973], [8.785, 7.65, 24.787], [5.658, 9.289, 21.081], [5.363, 4.074, 20.894], [1.788, 9.088, 23.264], [3.537, 7.971, 22.976], [1.448, 1.412, 21.009], [1.787, 4.329, 21.209], [1.788, 5.208, 24.737], [8.793, 2.401, 24.793], [8.826, 9.292, 21.157], [0.038, 6.502, 24.36], [4.769, 2.135, 16.139], [9.764, 6.552, 18.606], [1.24, 6.322, 16.225], [7.28, 4.37, 17.641], [1.686, 7.513, 17.067], [0.246, 10.404, 17.921], [10.188, 1.085, 18.762], [1.73, 10.22, 17.938], [4.432, 1.239, 14.869], [5.123, 1.431, 17.442], [8.236, 8.319, 17.17], [0.819, 0.802, 14.388], [7.138, 9.404, 17.451], [7.359, 0.122, 16.575], [1.972, 6.262, 14.844], [8.12, 3.069, 17.323], [10.136, 10.441, 16.517], [0.048, 1.303, 15.511], [6.148, 2.696, 15.614], [7.452, 9.764, 18.972], [10.318, 9.203, 18.866], [8.986, 6.672, 17.027], [5.026, 1.316, 20.741], [7.612, 1.826, 16.109], [6.974, 7.072, 19.283], [0.751, 2.209, 16.551]]}, "structure_after_r2SCAN": {"cell_angstrom": [10.5, 10.5, 30.0], "elements": "O Si O O O Si Si Si Si O O Si O O O O Si O O O O O O Si O Si O O O O O Si O O O O Si O O Si O O Si O Si Si O O O Si Si Si Si O Si Si O Si O O O Si Si O O O O O O O O O O Hf O O O Hf Hf Hf O O O Hf O O O O Hf Hf Hf Hf O Hf Hf O O O O O Hf Hf O O O Hf Hf Hf O O O O O O O Hf O O O O O O O Hf O O Hf Hf Hf O O Hf O O O O Hf O O O O O O Hf P O P P O P O O O O O O P O O O O P O O O Al O Al O O", "tags": "10011101111111000001100011010111011110101011100001010001110100000111000122221112212121111111212211222121222122221112111221121212211122112211221211111111111111111111111111", "positions_angstrom": [[3.978, 8.537, 11.464], [4.524, 10.298, 5.87], [1.972, 4.996, 6.416], [3.507, 0.082, 9.921], [4.487, 4.038, 10.722], [4.755, 1.829, 13.302], [3.104, 3.962, 6.986], [1.779, 6.311, 13.109], [5.136, 7.791, 10.555], [9.101, 0.21, 9.823], [0.435, 5.458, 12.797], [0.877, 9.004, 11.737], [4.293, 0.577, 12.425], [7.361, 2.66, 10.398], [4.598, 0.019, 7.508], [3.506, 0.895, 5.206], [0.924, 6.164, 6.881], [7.426, 4.479, 6.263], [9.435, 8.549, 8.58], [3.044, 5.609, 12.388], [8.317, 6.023, 12.692], [1.912, 10.171, 6.811], [0.801, 6.593, 8.45], [9.848, 1.529, 6.214], [1.374, 7.794, 12.665], [9.657, 5.619, 11.816], [3.828, 8.836, 5.646], [8.926, 1.514, 12.158], [4.62, 3.964, 6.319], [3.952, 3.22, 13.117], [4.735, 6.404, 9.773], [10.471, 7.595, 9.415], [3.237, 8.404, 8.164], [6.289, 2.168, 12.841], [5.656, 5.272, 12.752], [3.886, 3.341, 16.303], [3.446, 10.098, 11.479], [7.57, 10.186, 7.463], [9.389, 4.206, 11.075], [2.565, 8.672, 6.69], [9.837, 9.445, 12.063], [9.697, 3.078, 6.62], [7.341, 1.709, 11.726], [6.378, 7.5, 11.548], [6.867, 6.013, 11.958], [2.15, 1.126, 6.089], [9.974, 0.565, 7.527], [9.91, 5.659, 6.497], [6.497, 2.114, 6.85], [4.709, 4.827, 9.321], [7.138, 0.727, 6.279], [8.866, 0.048, 11.408], [8.919, 4.444, 6.969], [8.658, 4.427, 8.587], [4.135, 9.626, 8.792], [8.111, 4.074, 10.064], [5.452, 8.884, 9.406], [4.274, 4.55, 12.254], [6.092, 4.233, 8.465], [1.92, 10.195, 11.966], [2.488, 2.455, 6.985], [8.942, 10.105, 8.345], [6.124, 3.7, 6.922], [1.508, 7.546, 6.207], [8.492, 1.073, 5.434], [9.8, 6.742, 10.632], [7.199, 0.068, 11.466], [0.995, 8.591, 10.173], [3.309, 4.565, 8.451], [6.03, 0.002, 5.334], [0.724, 1.404, 5.357], [7.102, 5.248, 10.55], [3.819, 3.062, 22.774], [5.569, 4.179, 23.056], [0.322, 5.589, 22.574], [5.562, 5.55, 24.524], [1.83, 5.398, 16.852], [7.212, 0.789, 20.532], [7.208, 5.92, 20.557], [7.322, 1.596, 24.165], [7.32, 10.84, 22.583], [9.122, 1.682, 20.764], [2.068, 10.8, 24.537], [5.233, 3.122, 19.072], [7.316, 8.313, 22.766], [7.998, 5.842, 16.527], [1.947, 9.669, 20.739], [10.552, 6.814, 15.691], [2.354, 8.605, 18.79], [3.447, 0.838, 20.43], [0.347, 5.633, 20.367], [2.262, 3.623, 17.764], [3.807, 5.59, 22.574], [9.19, 3.104, 19.331], [9.073, 4.178, 23.058], [9.066, 5.553, 24.525], [0.503, 4.105, 18.929], [7.26, 2.414, 19.263], [9.074, 10.8, 24.535], [5.57, 10.801, 24.538], [5.567, 9.431, 23.065], [3.64, 5.897, 20.363], [3.816, 10.838, 22.581], [6.059, 9.146, 17.276], [0.322, 3.063, 22.776], [3.813, 6.841, 24.159], [2.07, 4.18, 23.062], [0.296, 0.499, 20.578], [0.321, 10.841, 22.577], [0.315, 8.315, 22.769], [5.573, 2.743, 24.585], [2.062, 7.993, 24.589], [9.154, 4.334, 20.94], [3.943, 9.824, 19.161], [3.916, 7.346, 18.795], [3.82, 1.594, 24.165], [3.363, 2.248, 18.911], [5.448, 6.961, 20.747], [6.098, 4.526, 17.627], [2.072, 2.743, 24.592], [5.567, 7.991, 24.587], [8.135, 4.967, 18.88], [9.109, 6.889, 20.834], [7.314, 6.844, 24.154], [9.412, 2.168, 15.06], [7.312, 5.589, 22.57], [5.49, 8.475, 19.287], [9.067, 9.431, 23.061], [0.321, 1.592, 24.165], [1.809, 7.041, 20.054], [3.736, 4.657, 18.836], [9.01, 8.295, 19.436], [7.323, 3.064, 22.771], [9.063, 7.993, 24.586], [5.942, 9.641, 20.872], [5.679, 4.424, 20.722], [2.065, 9.431, 23.062], [3.815, 8.314, 22.775], [1.737, 1.752, 20.825], [2.063, 4.696, 21.011], [2.066, 5.551, 24.536], [9.07, 2.744, 24.592], [9.115, 9.647, 20.952], [0.315, 6.845, 24.159], [5.043, 2.385, 16.052], [10.062, 6.901, 18.416], [1.542, 6.658, 16.066], [7.571, 4.718, 17.454], [2.014, 7.894, 16.823], [0.546, 10.774, 17.718], [10.434, 1.43, 18.548], [2.032, 10.63, 17.801], [4.632, 1.39, 14.889], [5.433, 1.727, 17.364], [8.532, 8.657, 16.978], [1.167, 1.322, 14.19], [7.438, 9.745, 17.253], [7.672, 0.448, 16.361], [2.242, 6.466, 14.681], [8.389, 3.41, 17.132], [10.508, 10.812, 16.285], [0.362, 1.723, 15.329], [6.384, 2.941, 15.45], [7.754, 10.125, 18.764], [10.608, 9.545, 18.617], [9.279, 7.017, 16.842], [5.316, 1.668, 20.574], [7.901, 2.158, 15.921], [7.262, 7.433, 19.104], [1.026, 2.616, 16.402]]}, "run_times": ["melt and quench of 2 cells with the learned potential PET-MAD, 64 runs (170 atoms): 2,314 to 6,516 s each on 4 vCPUs (AMD EPYC, Intel Xeon).", "r²SCAN relaxation, 128 runs (170 atoms): 113 to 1,440 s each on 16 vCPUs (AMD EPYC, Intel Xeon).", "HSE06 single point, 3 runs (170 atoms): 576 to 967 s each on 16 vCPUs (AMD EPYC, Intel Xeon)."]}